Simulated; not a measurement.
{"material": "amorphous SiO₂/largely crystalline HfO₂ with an oxide layer of 75% Sc and 25% V", "family": "dipole layers between amorphous silica and largely crystalline hafnia", "design": {"dopant": "V", "codopant": "Sc", "share": 75}, "added_cations_1e14_per_cm2": {"Sc": 5.44, "V": 1.81}, "method": "Learned potentials made this structure. NEP89 quenched the two films, and PET-MAD relaxed them, and then, with every mass set to 25 u, melted the middle of the stack at 5000 K, held it at 3200 K for 4.5 ps, cooled it to 1400 K in 9 ps and then to 100 K, and relaxed it. r²SCAN at 500 eV (PAW, Γ point, dipole correction) then relaxed it for up to 12 steps, towards 0.12 eV/Å. Atoms tagged 0 stayed where the potentials put them, and those tagged 2 moved as one body. The undoped stacks' and crystalline oxides' values were calculated beforehand in the DFT code, with the same PAW files. A threshold shift is the vacuum step of a blank, which is the same stack with a layer of HfO₂, less this stack's.", "check_against_measurements": "This method missed its check: for six elements, differences between mean shifts were 0.32 V off, where 0.25 was allowed and predicting no change gives 0.44. That supports a large change's direction, and not its size. The other quantities are unchecked. Measured with Sc alone, in other stacks: −0.05 V for a whole film of its oxide, with fixed charge taken out (Adachi et al., ECS Transactions 11(4), 157, 2007). No measured shift was compared for V.", "limits": "There is no silicon channel, gate metal or fixed charge, and the layer was put at the interface by hand. The potentials have no explicit long-range electrostatics. PET-MAD's energies favour large dipoles more than r²SCAN's do, so it probably exaggerates differences between layers. The slab's free faces can set its gap. The melt's height is fixed by an assumed volume for each oxide, which the added thickness mostly repeats.", "note": "This is one small glass. Its step scatters from glass to glass by 0.6 to 1.2 V, depending on the layer, so only the mean of many is a prediction. A state's shares are as the DFT code divides it among the atoms, and another division would give other shares.", "zero_of_the_shifts": "The blank only adds HfO₂ to HfO₂, which should shift nothing, yet its vacuum step lies 0.26 ± 0.05 V from that of the stack with no layer, for an unknown cause. So the zero of these shifts is unsure by about that much, and those from the blank were mostly more negative than the measured ones. This layer's mean shift is negative from the blank and positive from the stack with no layer, so the calculation doesn't show which way it moves a threshold.", "threshold_shift_of_all_cells_V": {"mean": -0.195, "standard_error": 0.083, "cells": 126, "mean_from_the_stack_with_no_layer": 0.074}, "r2SCAN": {"vacuum_step_hafnia_less_silica_eV": -1.796, "slab_gap_eV": 2.516, "highest_filled_state_shares": {"Si": 0.02, "O": 0.93, "Hf": 0.02, "Sc": 0.0, "V": 0.02}, "lowest_empty_state_shares": {"Si": 0.0, "O": 0.26, "Hf": 0.02, "Sc": 0.02, "V": 0.7}, "threshold_shift_V": -0.137, "largest_force_left_eV_per_angstrom": 0.068, "dopants": {"Sc": {"effective_coordination_number": 4.68, "oxygen_bond_angstrom": 2.067, "share_of_its_oxygens_on_Si": 0.16, "share_of_its_oxygens_on_Hf": 0.8}, "V": {"effective_coordination_number": 4.24, "oxygen_bond_angstrom": 1.769, "share_of_its_oxygens_on_Si": 0.2, "share_of_its_oxygens_on_Hf": 0.7}}, "Si_O_Si_bridges": 44, "oxygens_on_one_Si": 8, "O_O_bonds": 0}, "structure_from_the_learned_potentials": {"cell_angstrom": [10.5, 10.5, 29.0], "elements": "Si O O O O Si Si O O O Si O Si O O Si Si O Si Si O O O O O O O Si O O Si O O O O O O O Si O Si Si O O Si O Si O O O O Si O O O O Si O O O Si O O Si O O Si O O Si Si Si O Hf Hf O O O O O O O O Hf O Hf O O O O O Hf O Hf O Hf O O O O O Hf Hf O O Hf Hf O O O O O Hf Hf O O O O Hf Hf O O O O Hf Hf O O O O Hf Hf O O Hf Hf O Hf Hf O O O Hf O Sc O O O Sc Sc O O O O V Sc O O O Sc O Sc V O O O", "tags": "0000010110110111001010101011001011000011011001010110110111100001101001002212221211111122212121211221211122121112221111221221121112222221122122111111111111111111111111", "positions_angstrom": [[2.89, 8.423, 5.765], [7.888, 6.806, 6.114], [8.286, 2.009, 7.092], [9.665, 8.575, 5.617], [4.387, 8.602, 5.19], [9.443, 3.25, 14.789], [6.776, 9.222, 8.647], [4.13, 3.53, 9.702], [6.645, 10.031, 14.804], [8.072, 8.752, 7.783], [0.49, 9.654, 12.311], [8.042, 6.318, 10.818], [1.938, 3.24, 6.832], [7.275, 0.093, 9.393], [3.542, 7.452, 15.324], [9.024, 5.415, 9.935], [1.843, 8.073, 8.306], [3.144, 2.26, 6.353], [10.192, 6.838, 13.451], [1.388, 6.0, 6.307], [6.016, 2.157, 10.509], [4.971, 0.527, 5.6], [2.074, 9.247, 12.301], [1.742, 9.541, 5.408], [0.127, 5.717, 10.134], [8.966, 5.626, 8.302], [8.639, 3.906, 10.555], [9.054, 2.777, 11.656], [0.643, 9.047, 7.765], [0.4, 2.81, 6.528], [0.522, 1.194, 10.091], [2.182, 4.626, 6.07], [4.275, 8.25, 11.613], [5.472, 6.046, 13.804], [7.006, 9.18, 5.355], [5.868, 2.868, 6.044], [1.496, 6.551, 7.839], [10.315, 5.756, 6.01], [2.697, 8.118, 11.336], [6.204, 8.293, 9.838], [8.16, 8.385, 6.189], [6.896, 0.856, 10.777], [0.142, 0.288, 13.432], [10.125, 0.452, 6.138], [8.85, 5.644, 6.678], [2.123, 1.599, 10.053], [0.329, 9.528, 6.228], [2.241, 8.366, 9.812], [4.987, 1.571, 8.104], [10.494, 2.305, 11.139], [2.287, 6.597, 11.638], [9.874, 1.693, 7.109], [0.218, 10.263, 10.807], [5.939, 10.329, 11.578], [2.157, 7.042, 5.33], [6.573, 8.095, 12.575], [5.784, 8.743, 11.336], [2.002, 4.114, 11.047], [0.205, 5.502, 12.64], [5.635, 9.435, 7.52], [4.702, 1.822, 6.511], [6.578, 3.609, 8.406], [3.113, 8.473, 7.382], [1.162, 5.461, 11.346], [5.282, 1.968, 15.744], [1.97, 3.516, 8.417], [2.561, 3.174, 9.863], [10.328, 1.296, 8.594], [8.047, 4.34, 6.214], [5.421, 2.746, 9.16], [7.188, 3.207, 6.936], [5.518, 9.542, 5.907], [3.516, 2.033, 21.982], [0.015, 0.562, 23.375], [8.557, 1.707, 17.408], [7.011, 2.032, 21.987], [5.26, 4.52, 23.752], [5.266, 6.961, 23.803], [5.315, 8.614, 20.149], [5.267, 9.769, 23.748], [4.118, 9.887, 14.843], [6.827, 0.453, 17.237], [6.913, 6.103, 18.999], [3.641, 9.857, 19.632], [0.626, 6.862, 14.749], [0.145, 4.23, 19.37], [0.012, 4.56, 21.795], [0.01, 7.284, 21.99], [0.02, 9.812, 21.791], [2.924, 4.047, 15.203], [1.768, 9.767, 23.746], [5.461, 7.14, 17.931], [3.512, 4.561, 21.797], [3.306, 4.199, 19.641], [0.013, 2.035, 21.989], [0.007, 6.19, 16.487], [2.06, 8.457, 20.168], [3.513, 7.282, 21.992], [8.761, 4.52, 23.751], [6.096, 7.895, 16.083], [7.017, 7.28, 21.984], [4.172, 5.538, 15.218], [2.756, 9.147, 16.264], [1.669, 5.48, 19.994], [1.767, 1.708, 23.799], [3.516, 0.562, 23.374], [5.199, 1.928, 18.018], [8.759, 6.964, 23.81], [10.254, 8.226, 12.554], [9.475, 0.122, 16.266], [6.995, 2.949, 18.142], [3.519, 9.806, 21.792], [7.014, 5.814, 23.379], [8.762, 3.15, 22.277], [5.217, 3.451, 20.063], [3.997, 5.992, 19.032], [9.689, 4.665, 15.512], [8.812, 3.53, 20.164], [7.012, 0.564, 23.378], [8.763, 8.4, 22.275], [8.711, 0.616, 19.255], [1.761, 4.516, 23.751], [8.767, 9.773, 23.743], [1.283, 4.717, 17.525], [7.038, 4.276, 19.672], [1.762, 8.398, 22.275], [7.035, 8.599, 18.199], [1.982, 0.38, 19.243], [1.404, 7.646, 17.223], [5.261, 1.713, 23.805], [5.262, 3.152, 22.277], [5.266, 8.398, 22.276], [1.757, 6.959, 23.805], [7.014, 9.81, 21.794], [0.008, 5.812, 23.38], [7.083, 9.945, 19.706], [1.655, 2.966, 20.171], [1.764, 3.15, 22.275], [3.51, 5.812, 23.382], [9.703, 5.767, 18.564], [8.761, 1.713, 23.804], [7.014, 4.558, 21.796], [2.244, 7.029, 18.891], [8.278, 2.518, 15.629], [1.872, 3.04, 16.438], [3.71, 8.382, 18.056], [5.298, 0.703, 19.622], [8.613, 8.592, 20.223], [0.298, 1.054, 19.812], [8.554, 7.327, 18.761], [0.311, 2.37, 15.093], [8.637, 6.644, 13.831], [10.339, 2.439, 18.238], [9.08, 7.644, 16.819], [0.427, 0.337, 15.246], [5.328, 8.196, 14.304], [3.512, 2.987, 18.001], [1.048, 9.271, 15.173], [4.268, 0.144, 17.256], [7.242, 6.217, 12.628], [8.146, 1.419, 11.608], [7.78, 9.11, 16.325], [5.387, 0.319, 15.734], [5.205, 5.488, 16.835], [1.85, 0.774, 16.208], [9.027, 3.332, 13.189]]}, "structure_after_r2SCAN": {"cell_angstrom": [10.5, 10.5, 29.0], "elements": "Si O O O O Si Si O O O Si O Si O O Si Si O Si Si O O O O O O O Si O O Si O O O O O O O Si O Si Si O O Si O Si O O O O Si O O O O Si O O O Si O O Si O O Si O O Si Si Si O Hf Hf O O O O O O O O Hf O Hf O O O O O Hf O Hf O Hf O O O O O Hf Hf O O Hf Hf O O O O O Hf Hf O O O O Hf Hf O O O O Hf Hf O O O O Hf Hf O O Hf Hf O Hf Hf O O O Hf O Sc O O O Sc Sc O O O O V Sc O O O Sc O Sc V O O O", "tags": "0000010110110111001010101011001011000011011001010110110111100001101001002212221211111122212121211221211122121112221111221221121112222221122122111111111111111111111111", "positions_angstrom": [[2.89, 8.423, 5.765], [7.888, 6.806, 6.114], [8.286, 2.009, 7.092], [9.665, 8.575, 5.617], [4.387, 8.602, 5.19], [9.591, 2.999, 14.713], [6.776, 9.222, 8.647], [4.141, 3.502, 9.7], [6.753, 9.825, 14.698], [8.072, 8.752, 7.783], [0.476, 9.501, 12.213], [8.092, 6.203, 10.792], [1.938, 3.24, 6.832], [7.262, 0.093, 9.377], [3.574, 7.223, 15.15], [9.096, 5.339, 9.902], [1.843, 8.073, 8.306], [3.144, 2.26, 6.353], [10.194, 6.701, 13.365], [1.388, 6.0, 6.307], [6.013, 2.118, 10.519], [4.971, 0.527, 5.6], [2.064, 9.136, 12.275], [1.742, 9.541, 5.408], [0.196, 5.654, 10.075], [8.966, 5.626, 8.302], [8.764, 3.807, 10.496], [9.136, 2.677, 11.611], [0.643, 9.047, 7.765], [0.4, 2.81, 6.528], [0.567, 1.096, 10.048], [2.182, 4.626, 6.07], [4.309, 8.197, 11.638], [5.496, 5.855, 13.633], [7.006, 9.18, 5.355], [5.868, 2.868, 6.044], [1.496, 6.551, 7.839], [10.315, 5.756, 6.01], [2.736, 8.031, 11.322], [6.216, 8.257, 9.813], [8.16, 8.385, 6.189], [6.9, 0.816, 10.778], [0.091, 0.089, 13.357], [10.125, 0.452, 6.138], [8.85, 5.644, 6.678], [2.166, 1.513, 9.977], [0.329, 9.528, 6.228], [2.284, 8.316, 9.807], [4.987, 1.571, 8.104], [10.575, 2.162, 11.152], [2.336, 6.501, 11.602], [9.874, 1.693, 7.109], [0.247, 10.142, 10.716], [5.988, 10.256, 11.59], [2.157, 7.042, 5.33], [6.628, 7.958, 12.508], [5.824, 8.671, 11.321], [2.025, 4.006, 11.046], [0.211, 5.372, 12.556], [5.635, 9.435, 7.52], [4.702, 1.822, 6.511], [6.578, 3.609, 8.406], [3.113, 8.473, 7.382], [1.206, 5.37, 11.296], [5.408, 1.675, 15.731], [1.97, 3.516, 8.417], [2.579, 3.101, 9.834], [10.328, 1.296, 8.594], [8.047, 4.34, 6.214], [5.439, 2.728, 9.162], [7.188, 3.207, 6.936], [5.518, 9.542, 5.907], [3.703, 1.61, 21.824], [0.202, 0.139, 23.218], [8.709, 1.39, 17.3], [7.198, 1.609, 21.829], [5.447, 4.096, 23.594], [5.453, 6.538, 23.645], [5.492, 8.191, 19.967], [5.454, 9.346, 23.591], [4.199, 9.676, 14.783], [6.98, 0.123, 17.169], [7.061, 5.714, 18.795], [3.828, 9.447, 19.479], [0.672, 6.706, 14.629], [0.321, 3.924, 19.278], [0.199, 4.137, 21.637], [0.197, 6.86, 21.832], [0.208, 9.388, 21.633], [2.973, 3.79, 15.085], [1.955, 9.343, 23.588], [5.592, 6.826, 17.796], [3.7, 4.138, 21.639], [3.474, 3.861, 19.5], [0.2, 1.612, 21.831], [0.17, 5.961, 16.364], [2.266, 8.028, 20.022], [3.7, 6.858, 21.835], [8.948, 4.097, 23.593], [6.143, 7.694, 15.95], [7.205, 6.856, 21.826], [4.191, 5.312, 15.023], [2.836, 8.929, 16.184], [1.866, 5.133, 19.938], [1.954, 1.285, 23.641], [3.703, 0.139, 23.216], [5.352, 1.591, 17.98], [8.946, 6.541, 23.652], [10.242, 8.067, 12.432], [9.591, -0.182, 16.158], [7.153, 2.61, 18.018], [3.706, 9.383, 21.634], [7.201, 5.39, 23.221], [8.949, 2.727, 22.12], [5.393, 3.067, 19.898], [4.168, 5.631, 18.895], [9.924, 4.386, 15.444], [8.992, 3.166, 20.011], [7.199, 0.141, 23.22], [8.95, 7.976, 22.117], [8.907, 0.278, 19.133], [1.948, 4.093, 23.593], [8.954, 9.35, 23.585], [1.542, 4.522, 17.476], [7.213, 3.922, 19.529], [1.95, 7.974, 22.117], [7.194, 8.258, 18.049], [2.156, -0.039, 19.08], [1.499, 7.419, 17.114], [5.448, 1.29, 23.647], [5.45, 2.729, 22.119], [5.453, 7.975, 22.118], [1.944, 6.535, 23.647], [7.201, 9.386, 21.636], [0.196, 5.389, 23.223], [7.275, 9.595, 19.556], [1.816, 2.583, 20.011], [1.951, 2.727, 22.117], [3.698, 5.388, 23.224], [9.895, 5.456, 18.459], [8.948, 1.289, 23.646], [7.202, 4.134, 21.638], [2.384, 6.625, 18.707], [8.427, 2.281, 15.562], [1.998, 2.762, 16.359], [3.834, 8.007, 17.891], [5.48, 0.316, 19.556], [8.78, 8.217, 20.068], [0.507, 0.741, 19.624], [8.681, 6.966, 18.602], [0.446, 2.084, 14.981], [8.656, 6.503, 13.802], [10.528, 2.157, 18.062], [9.173, 7.299, 16.667], [0.52, 0.094, 15.136], [5.322, 7.987, 14.175], [3.658, 2.635, 17.877], [1.192, 9.054, 14.989], [4.423, -0.205, 17.223], [7.271, 6.061, 12.562], [8.177, 1.361, 11.568], [7.88, 8.772, 16.161], [5.514, 0.028, 15.676], [5.256, 5.268, 16.608], [1.956, 0.499, 16.139], [9.124, 3.192, 13.15]]}, "run_times": ["melt and quench of 2 cells with the learned potential PET-MAD, 64 runs (166 atoms): 2,687 to 6,491 s each on 4 vCPUs (AMD EPYC, Intel Xeon).", "r²SCAN relaxation, 128 runs (166 atoms): 112 to 1,077 s each on 16 vCPUs (AMD EPYC, Intel Xeon).", "HSE06 single point, 4 runs (166 atoms): 555 to 1,062 s each on 16 vCPUs (AMD EPYC, Intel Xeon)."]}